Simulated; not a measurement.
{"material": "amorphous SiO₂/largely crystalline HfO₂ with an oxide layer of 50% B and 50% Bi", "family": "dipole layers between amorphous silica and largely crystalline hafnia", "design": {"dopant": "Bi", "codopant": "B", "share": 50}, "added_cations_1e14_per_cm2": {"B": 3.63, "Bi": 3.63}, "method": "Learned potentials made this structure. NEP89 quenched the two films, and PET-MAD relaxed them, and then, with every mass set to 25 u, melted the middle of the stack at 5000 K, held it at 3200 K for 4.5 ps, cooled it to 1400 K in 9 ps and then to 100 K, and relaxed it. r²SCAN at 500 eV (PAW, Γ point, dipole correction) then relaxed it for up to 12 steps, towards 0.12 eV/Å. Atoms tagged 0 stayed where the potentials put them, and those tagged 2 moved as one body. The undoped stacks' and crystalline oxides' values were calculated beforehand in the DFT code, with the same PAW files. A threshold shift is the vacuum step of a blank, which is the same stack with a layer of HfO₂, less this stack's.", "check_against_measurements": "This method missed its check: for six elements, differences between mean shifts were 0.32 V off, where 0.25 was allowed and predicting no change gives 0.44. That supports a large change's direction, and not its size. The other quantities are unchecked. No measured shift was compared for B. No measured shift was compared for Bi.", "limits": "There is no silicon channel, gate metal or fixed charge, and the layer was put at the interface by hand. The potentials have no explicit long-range electrostatics. PET-MAD's energies favour large dipoles more than r²SCAN's do, so it probably exaggerates differences between layers. The slab's free faces can set its gap. The melt's height is fixed by an assumed volume for each oxide, which the added thickness mostly repeats.", "note": "This is one small glass. Its step scatters from glass to glass by 0.6 to 1.2 V, depending on the layer, so only the mean of many is a prediction. A state's shares are as the DFT code divides it among the atoms, and another division would give other shares.", "zero_of_the_shifts": "The blank only adds HfO₂ to HfO₂, which should shift nothing, yet its vacuum step lies 0.26 ± 0.05 V from that of the stack with no layer, for an unknown cause. So the zero of these shifts is unsure by about that much, and those from the blank were mostly more negative than the measured ones.", "threshold_shift_of_all_cells_V": {"mean": -0.601, "standard_error": 0.066, "cells": 128, "mean_from_the_stack_with_no_layer": -0.336}, "r2SCAN": {"vacuum_step_hafnia_less_silica_eV": -1.673, "slab_gap_eV": 3.83, "highest_filled_state_shares": {"Si": 0.02, "O": 0.78, "Hf": 0.01, "Bi": 0.18, "B": 0.01}, "lowest_empty_state_shares": {"Si": 0.02, "O": 0.41, "Hf": 0.01, "Bi": 0.54, "B": 0.01}, "threshold_shift_V": -0.179, "largest_force_left_eV_per_angstrom": 1.195, "dopants": {"B": {"effective_coordination_number": 2.98, "oxygen_bond_angstrom": 1.369, "share_of_its_oxygens_on_Si": 0.42, "share_of_its_oxygens_on_Hf": 0.33}, "Bi": {"effective_coordination_number": 3.51, "oxygen_bond_angstrom": 2.176, "share_of_its_oxygens_on_Si": 0.38, "share_of_its_oxygens_on_Hf": 0.38}}, "Si_O_Si_bridges": 43, "oxygens_on_one_Si": 10, "O_O_bonds": 0}, "structure_from_the_learned_potentials": {"cell_angstrom": [10.5, 10.5, 29.0], "elements": "Si Si Si O O O O O Si O O O O O O O O O Si O Si O O O Si O O O O O Si O Si O O Si Si O Si Si Si O O O Si O O O Si O O Si O Si Si O O O O O O O O Si O O O Si Si O Si Si Hf O O Hf Hf O Hf O O O O O O Hf O Hf O Hf Hf O O Hf Hf O O O O Hf O O Hf O O O O Hf Hf Hf O Hf O O O O O Hf O O O O O Hf O Hf Hf O Hf O O O Hf O Hf O O O O O Hf O O O Bi B O O B O O B O O Bi B O O O O O Bi O Bi", "tags": "10100011001001011011010010101011010110001111011001101101000110010101100012212221222112122222121212221112112111221111212111212122111122222121112111111111111111111111", "positions_angstrom": [[5.19, 9.411, 10.625], [5.356, 6.507, 5.817], [5.499, 1.62, 9.154], [4.18, 5.397, 5.656], [1.628, 4.806, 5.584], [1.114, 8.47, 7.751], [4.784, 2.473, 10.327], [4.84, 3.975, 12.439], [8.049, 5.33, 6.029], [6.78, 2.412, 8.482], [8.36, 6.117, 12.48], [6.089, 2.103, 5.965], [2.906, 4.525, 7.88], [2.789, 2.343, 12.177], [0.042, 10.028, 5.952], [0.15, 4.789, 11.806], [5.382, 6.589, 12.266], [6.75, 5.894, 5.224], [2.883, 5.609, 9.13], [5.911, 9.476, 12.1], [1.043, 8.726, 6.159], [5.521, 8.106, 9.716], [2.514, 9.02, 5.6], [9.442, 9.755, 8.285], [0.32, 1.905, 9.409], [4.476, 9.098, 7.503], [3.556, 9.418, 10.76], [7.927, 3.803, 6.537], [1.783, 10.328, 12.447], [8.487, 1.21, 6.734], [0.318, 4.735, 10.211], [1.41, 1.123, 10.325], [0.017, 8.71, 8.909], [0.769, 6.522, 14.264], [3.513, 2.834, 5.943], [1.53, 1.355, 11.934], [9.266, 4.791, 12.637], [0.571, 7.324, 5.498], [4.574, 1.642, 6.316], [4.758, 7.742, 8.337], [4.372, 2.528, 11.897], [9.344, 1.779, 10.016], [5.828, 0.187, 9.84], [5.125, 1.366, 12.731], [0.358, 5.767, 5.938], [0.893, 3.408, 9.542], [0.865, 9.068, 10.24], [5.62, 6.753, 7.4], [9.351, 6.058, 8.463], [1.43, 5.837, 9.814], [9.298, 4.954, 9.623], [4.083, 9.208, 5.922], [3.851, 5.315, 10.421], [2.152, 6.94, 13.557], [9.804, 0.37, 7.156], [9.597, 7.439, 9.243], [4.896, 7.964, 5.198], [0.142, 5.61, 7.558], [4.504, 1.344, 7.921], [0.197, 1.883, 12.657], [3.027, 5.679, 13.056], [0.369, 1.413, 7.861], [4.37, 0.25, 5.499], [4.268, 5.448, 12.004], [9.456, 5.36, 5.202], [1.938, 7.803, 12.214], [3.315, 7.041, 8.504], [2.049, 9.152, 11.348], [5.375, 10.39, 13.356], [8.207, 6.273, 7.349], [3.06, 4.377, 6.257], [7.349, 2.369, 6.946], [6.168, 7.392, 18.275], [9.859, 5.136, 23.746], [6.362, 7.943, 23.801], [8.15, 10.155, 19.731], [1.112, 9.094, 23.37], [9.861, 10.386, 23.747], [8.11, 3.843, 23.375], [4.478, 8.636, 18.126], [1.111, 7.624, 21.98], [1.109, 5.1, 21.788], [2.86, 5.136, 23.742], [2.92, 3.692, 20.037], [8.15, 0.936, 18.257], [2.861, 1.26, 22.272], [1.175, 8.621, 17.781], [8.113, 9.093, 23.375], [6.358, 2.693, 23.802], [6.36, 1.257, 22.277], [1.11, 3.844, 23.37], [8.108, 2.372, 21.988], [6.384, 3.682, 19.851], [2.862, 6.51, 22.272], [8.094, 4.909, 19.659], [4.619, 10.349, 21.789], [6.806, 7.974, 16.491], [2.862, 7.946, 23.797], [4.616, 5.1, 21.79], [4.611, 3.844, 23.372], [2.893, 6.241, 20.154], [2.743, 8.923, 19.902], [1.015, 9.986, 19.653], [8.111, 7.623, 21.986], [9.736, 8.914, 19.412], [9.921, 6.228, 20.02], [8.11, 5.097, 21.792], [2.86, 7.432, 18.509], [9.966, 7.181, 17.992], [2.926, 2.27, 18.599], [4.613, 7.624, 21.984], [9.858, 1.258, 22.274], [4.563, 0.914, 18.208], [9.882, 2.324, 16.407], [6.327, 0.109, 14.637], [6.297, 6.224, 20.11], [8.11, 10.348, 21.792], [6.314, 2.168, 18.378], [6.36, 5.134, 23.749], [9.95, 0.932, 20.141], [2.84, 7.837, 14.744], [4.572, 3.382, 18.118], [1.109, 10.349, 21.788], [9.852, 2.274, 18.414], [9.864, 7.945, 23.798], [4.605, 10.046, 19.622], [4.614, 9.094, 23.372], [1.108, 2.373, 21.98], [1.109, 4.794, 19.697], [6.323, 0.948, 20.12], [6.534, 8.959, 19.523], [9.814, 3.726, 19.873], [6.362, 6.507, 22.276], [4.611, 2.374, 21.982], [9.86, 6.509, 22.273], [6.361, 10.384, 23.75], [2.862, 10.386, 23.74], [1.081, 0.762, 18.034], [2.859, 2.696, 23.796], [9.114, 8.57, 16.633], [4.654, 4.799, 19.676], [2.802, 0.945, 20.121], [9.861, 2.695, 23.799], [1.261, 6.122, 18.17], [6.833, 6.455, 13.835], [6.94, 1.24, 15.129], [8.053, 6.378, 18.237], [4.106, 9.584, 13.879], [10.354, 5.798, 14.971], [8.072, 3.498, 18.059], [2.592, 10.05, 15.637], [3.17, 9.184, 14.777], [9.958, 5.995, 16.229], [9.75, 4.741, 14.238], [0.582, 10.118, 16.23], [7.994, 8.238, 15.854], [7.991, 1.764, 14.437], [6.566, 1.913, 16.275], [1.206, 3.296, 18.252], [8.069, 8.084, 14.496], [8.328, 3.519, 12.361], [8.723, 1.52, 12.04], [4.528, 6.137, 18.113], [8.334, 3.486, 15.746]]}, "structure_after_r2SCAN": {"cell_angstrom": [10.5, 10.5, 29.0], "elements": "Si Si Si O O O O O Si O O O O O O O O O Si O Si O O O Si O O O O O Si O Si O O Si Si O Si Si Si O O O Si O O O Si O O Si O Si Si O O O O O O O O Si O O O Si Si O Si Si Hf O O Hf Hf O Hf O O O O O O Hf O Hf O Hf Hf O O Hf Hf O O O O Hf O O Hf O O O O Hf Hf Hf O Hf O O O O O Hf O O O O O Hf O Hf Hf O Hf O O O Hf O Hf O O O O O Hf O O O Bi B O O B O O B O O Bi B O O O O O Bi O Bi", "tags": "10100011001001011011010010101011010110001111011001101101000110010101100012212221222112122222121212221112112111221111212111212122111122222121112111111111111111111111", "positions_angstrom": [[5.227, 9.397, 10.528], [5.356, 6.507, 5.817], [5.517, 1.592, 9.142], [4.18, 5.397, 5.656], [1.628, 4.806, 5.584], [1.114, 8.47, 7.751], [4.801, 2.326, 10.394], [4.906, 3.89, 12.43], [8.049, 5.33, 6.029], [6.78, 2.412, 8.482], [8.462, 5.766, 12.382], [6.089, 2.103, 5.965], [2.906, 4.525, 7.88], [2.866, 2.206, 12.296], [0.042, 10.028, 5.952], [0.159, 4.336, 11.737], [5.563, 6.452, 12.275], [6.75, 5.894, 5.224], [2.906, 5.596, 9.143], [5.925, 9.425, 11.989], [1.043, 8.726, 6.159], [5.553, 8.056, 9.696], [2.514, 9.02, 5.6], [9.442, 9.755, 8.285], [0.378, 1.92, 9.389], [4.476, 9.098, 7.503], [3.591, 9.46, 10.634], [7.927, 3.803, 6.537], [1.831, 10.221, 12.4], [8.487, 1.21, 6.734], [0.339, 4.656, 10.159], [1.451, 1.182, 10.359], [0.017, 8.71, 8.909], [0.77, 6.279, 13.908], [3.513, 2.834, 5.943], [1.577, 1.272, 11.979], [9.318, 4.425, 12.64], [0.571, 7.324, 5.498], [4.574, 1.642, 6.316], [4.758, 7.742, 8.337], [4.443, 2.414, 11.974], [9.408, 1.844, 10.016], [5.919, 0.137, 9.74], [5.255, 1.301, 12.857], [0.358, 5.767, 5.938], [0.945, 3.419, 9.356], [0.861, 9.12, 10.217], [5.62, 6.753, 7.4], [9.351, 6.058, 8.463], [1.467, 5.789, 9.887], [9.32, 4.948, 9.616], [4.083, 9.208, 5.922], [3.938, 5.285, 10.391], [2.158, 6.844, 13.363], [9.804, 0.37, 7.156], [9.607, 7.436, 9.249], [4.896, 7.964, 5.198], [0.142, 5.61, 7.558], [4.504, 1.344, 7.921], [0.211, 1.691, 12.72], [3.166, 5.648, 13.011], [0.369, 1.413, 7.861], [4.37, 0.25, 5.499], [4.402, 5.381, 11.964], [9.456, 5.36, 5.202], [2.054, 7.697, 12.006], [3.315, 7.041, 8.504], [2.111, 9.112, 11.251], [5.373, 10.227, 13.286], [8.207, 6.273, 7.349], [3.06, 4.377, 6.257], [7.349, 2.369, 6.946], [6.518, 6.139, 18.302], [10.236, 3.834, 23.728], [6.74, 6.641, 23.784], [8.508, 8.893, 19.679], [1.49, 7.792, 23.352], [10.238, 9.084, 23.729], [8.487, 2.541, 23.357], [4.83, 7.406, 18.138], [1.488, 6.322, 21.962], [1.487, 3.798, 21.77], [3.237, 3.834, 23.724], [3.281, 2.401, 19.98], [8.493, -0.216, 18.282], [3.238, -0.042, 22.254], [1.592, 7.489, 17.895], [8.49, 7.791, 23.357], [6.735, 1.391, 23.784], [6.737, -0.045, 22.259], [1.488, 2.542, 23.352], [8.486, 1.07, 21.97], [6.807, 2.433, 19.742], [3.239, 5.208, 22.254], [8.524, 3.695, 19.624], [4.996, 9.047, 21.771], [7.018, 6.714, 16.477], [3.239, 6.644, 23.779], [4.994, 3.798, 21.772], [4.988, 2.542, 23.354], [3.263, 4.938, 20.139], [3.158, 7.643, 19.984], [1.439, 8.722, 19.665], [8.489, 6.321, 21.968], [10.144, 7.668, 19.559], [10.27, 4.97, 20.031], [8.487, 3.795, 21.774], [3.206, 6.215, 18.549], [10.318, 6.133, 18.069], [3.282, 1.02, 18.519], [4.991, 6.322, 21.966], [10.236, -0.044, 22.257], [5.001, -0.309, 18.164], [10.354, 0.777, 16.415], [6.346, -0.446, 14.577], [6.688, 4.935, 20.091], [8.487, 9.046, 21.774], [6.694, 0.96, 18.345], [6.738, 3.832, 23.731], [10.298, -0.324, 20.141], [2.634, 7.825, 14.586], [4.921, 2.154, 18.077], [1.486, 9.047, 21.77], [10.255, 1.02, 18.529], [10.241, 6.643, 23.78], [4.992, 8.819, 19.608], [4.992, 7.792, 23.355], [1.486, 1.071, 21.963], [1.487, 3.561, 19.674], [6.694, -0.31, 20.105], [6.892, 7.7, 19.541], [10.221, 2.458, 19.96], [6.74, 5.205, 22.258], [4.989, 1.072, 21.965], [10.237, 5.207, 22.256], [6.739, 9.082, 23.733], [3.24, 9.084, 23.723], [1.415, -0.429, 18.122], [3.236, 1.394, 23.778], [9.126, 7.644, 17.077], [5.013, 3.53, 19.641], [3.208, -0.321, 20.061], [10.238, 1.393, 23.781], [1.578, 4.937, 18.196], [7.005, 6.037, 13.815], [7.234, 0.449, 15.041], [8.449, 5.17, 18.203], [4.034, 9.474, 13.703], [10.571, 5.487, 14.796], [8.657, 2.348, 17.986], [2.738, 9.91, 15.683], [3.171, 9.112, 14.676], [10.566, 5.611, 16.126], [9.806, 4.472, 14.223], [0.823, 9.193, 16.223], [8.199, 7.325, 16.088], [8.345, 0.779, 14.326], [7.09, 1.108, 16.24], [1.547, 2.101, 18.2], [8.364, 7.511, 14.733], [8.315, 3.147, 12.564], [8.796, 1.222, 11.932], [4.885, 4.902, 18.124], [9.074, 2.282, 15.735]]}, "run_times": ["melt and quench of 2 cells with the learned potential PET-MAD, 64 runs (164 atoms): 2,165 to 8,249 s each on 4 vCPUs (AMD EPYC, Intel Xeon).", "r²SCAN relaxation, 128 runs (164 atoms): 113 to 926 s each on 16 vCPUs (AMD EPYC, Intel Xeon).", "HSE06 single point, 4 runs (164 atoms): 850 to 1,168 s each on 16 vCPUs (Intel Xeon)."]}